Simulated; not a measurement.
{"material": "A free film of rutile (P4₂/mnm) GeO2 with (001) faces, 10 layers of cations thick, at its crystal's own lattice, bare", "series": ["A free film of a compound in the phase rutile (P4₂/mnm) with (001) faces, 10 layers of cations thick, at its crystal's own lattice, bare. What changes is the compound.", "A free film of GeO2, about 1.5 nm thick, at its crystal's own lattice, bare. What changes is the phase and its face.", "A free film of rutile (P4₂/mnm) GeO2 with (001) faces, at its crystal's own lattice, bare. What changes is the thickness."], "method": "Plane-wave PAW DFT in VASP 6.6.1, with static nuclei and a 600 eV cutoff, on a neutral periodic film of Ge10O20 with 14 Å of vacuum and a dipole correction. It was cut from the crystal's r²SCAN+rVV10 structure (indexed on a cell of 4.404, 4.404 and 2.875 Å at 90.0°, 90.0° and 90.0°), with a face of 4.404 × 4.404 Å at 90.0°. Energies are on a 2×4 k-mesh that is shifted off Γ. Levels are on a 4×4 one with Γ, which can miss a band's edge, and so are HSE06's energies, as differences from r²SCAN+rVV10's. One-shot HSE06 is HSE06's energy and levels on r²SCAN+rVV10's orbitals, without self-consistency. There is no vibrational energy, substrate or electrode. The learned potential PET-MAD, with an electrostatic term of ours, relaxed 155 arrangements of a face on 1 cut between the layers of cations, with the inside held, and then 10 whole films. With its steps, r²SCAN+rVV10 relaxed 1 structure. No larger cell was searched, and no other phase unless the film fell into it. Every atom was free, with no symmetry. The other functionals' values are single points on that structure and on its crystal's. By our own marks, a film keeps its phase if at most a twentieth of its middle layers' bonds break, as few are new, and as vectors they lie within 0.35 Å of the crystal's on average. A bond that moves by over 1.2 Å counts as broken.", "known_errors": ["r²SCAN+rVV10's bare surface energies, as means over Wulff shapes, against 17 measured on oxides, nearly all by calorimetry on powders: 28% off on average (our mark is 25%), and 7 are too large in size; the changes between them are 79% off (mark 50%), and 37 of 49 go the right way. This missed our marks. The measurements disagree too: monoclinic ZrO2 has 3.45 J/m² by its heat of solution (Radha et al., 2009), and 1.93 by that of adsorbing water (Drazin and Castro, 2015).", "r²SCAN+rVV10's shifts of the outer atoms, against 18 from diffraction on TiO2, Al2O3, MgO and ZnO: 64% off on average (our mark is 40%), and 12 are too large in size; 16 of 18 have the right sign. This missed our marks.", "The crystals' ionisation energies in HSE06, one-shot or self-consistent, against 9 from photoemission on oxides and GaN: 7% off on average (our mark is 10%), and 3 are too large in size; the changes between them are 71% off (mark 50%), and 24 of 27 go the right way. This missed our marks.", "A search with twice the effort, from another seed, found a lower form, by over 0.02 J/m², in 0 of 40 bare films that keep their phase. The largest gain was 0.00 J/m², or 0% of their mean surface energy.", "The records give the forms so found, but a film with no such start may have missed as much.", "In PBEsol, Quantum ESPRESSO's energies for each area differ from VASP's by 1.1% on average, in 82 of our bare films.", "On average over the 15 of our bare GeO2 films that had both, one-shot HSE06 differs from self-consistent HSE06 by 0.5% in the energy for each area, +0.01 eV (+0.1%) in the ionisation energy and -0.02 eV (-0.6%) in the gap."], "thickness_at_the_crystal's_density_nm": 1.44, "r²SCAN+rVV10_phase": "Of the 36 bonds that its middle has as cut, it has broken 0, and it has made 0 new. As vectors they lie 0.06 Å from the crystal's. The coordination there is 6.0. So it keeps its phase.", "energies": {"about": "The film's energy over that of its crystal, for the area of its two faces, so it's their mean.", "surface_energy_J_per_m2": {"r²SCAN+rVV10": 2.563, "r²SCAN": 2.302, "PBEsol": 2.155, "LDA": 2.502, "one-shot HSE06": 2.181, "spread_as_percent_of_the_main_value": 16}, "the_compound's_usual_phase": "rutile (P4₂/mnm)", "the_film's_energy_over_that_phase's_crystal_meV_per_cation": {"r²SCAN+rVV10": 620.5, "r²SCAN": 557.5, "PBEsol": 521.8, "LDA": 605.8, "one-shot HSE06": 528.0}}, "r²SCAN+rVV10_stress": {"about": "The film's stress beyond its crystal's, as the mean of its two faces. It's positive where a face would shrink, and x is along the cell's first axis.", "surface_stress_N_per_m": {"xx": 4.72, "yy": 4.72, "xy": 0.0}}, "levels_eV": {"the_top's_vacuum_over_the_bottom's": {"r²SCAN+rVV10": 0.01, "r²SCAN": 0.01, "PBEsol": 0.01, "LDA": 0.01}, "about_the_edges": "Against the vacuum beside each face. The film's own edges are its last filled and first empty levels, wherever in the film they lie. The crystal's edges are those of the bulk, placed by the mean potential at the middle layers' cations, so they leave out surface states and confinement.", "the_film's_own_edges": {"r²SCAN+rVV10": {"top": {"ionisation_energy": 7.19, "electron_affinity": 5.82}, "bottom": {"ionisation_energy": 7.19, "electron_affinity": 5.81}, "gap": 1.38}, "one-shot HSE06": {"top": {"ionisation_energy": 8.1, "electron_affinity": 5.49}, "bottom": {"ionisation_energy": 8.09, "electron_affinity": 5.48}, "gap": 2.61}}, "the_crystal's_edges": {"r²SCAN+rVV10": {"top": {"ionisation_energy": 7.12, "electron_affinity": 4.66}, "bottom": {"ionisation_energy": 7.11, "electron_affinity": 4.65}, "gap": 2.46}, "one-shot HSE06": {"top": {"ionisation_energy": 8.02, "electron_affinity": 4.34}, "bottom": {"ionisation_energy": 8.01, "electron_affinity": 4.33}, "gap": 3.68}}}, "r²SCAN+rVV10_structure": {"about": "Coordinations are Hoppe's effective ones, with their weighted bond lengths. An anion's charge is Bader's, with its hydrogens'. A face's anions are those down to 1.2 Å under its outer layer of cations.", "space_group_within_0.05_A": "P-42_1m", "its_cut_leaves_two_like_faces": true, "the_crystal": {"coordination": 6.0, "bond_A": 1.887, "bader_charge_e": 2.59, "anions": ["4 O on 3 cations at 1.89 Å, -1.30 e"]}, "layers_of_cations_from_the_top": {"coordination": [4.0, 5.8, 5.9, 6.0, 6.0, 6.0, 6.0, 5.9, 5.8, 4.0], "bond_A": [1.791, 1.933, 1.887, 1.893, 1.886, 1.886, 1.893, 1.887, 1.933, 1.791], "bader_charge_e": [2.38, 2.53, 2.58, 2.58, 2.59, 2.59, 2.58, 2.58, 2.53, 2.38]}, "spacings_between_them_A": [1.051, 1.692, 1.306, 1.529, 1.361, 1.529, 1.306, 1.692, 1.051], "their_changes_from_the_crystal's_percent": [-26.9, 17.7, -9.2, 6.4, -5.3, 6.4, -9.2, 17.7, -26.9], "each_face's_anions_and_any_foreign_ones_inside": {"top": ["2 O on 2 cations at 1.88 Å, -1.17 e"], "bottom": ["2 O on 2 cations at 1.88 Å, -1.17 e"]}, "cell_A": [[4.404, 0.0, 0.0], [0.0, 4.404, 0.0], [0.0, 0.0, 27.2]], "fractional_positions": {"O": "0.7805 0.2175 0.7435; 0.2191 0.7789 0.7435; 0.2975 0.2959 0.6830; 0.7023 0.7007 0.6830; 0.8043 0.1938 0.6336; 0.1954 0.8028 0.6336; 0.3047 0.3032 0.5783; 0.6950 0.6935 0.5783; 0.8054 0.1927 0.5271; 0.1942 0.8039 0.5271; 0.3055 0.3040 0.4728; 0.6943 0.6928 0.4728; 0.8047 0.1936 0.4217; 0.1950 0.8033 0.4217; 0.3044 0.3029 0.3664; 0.6954 0.6940 0.3664; 0.7975 0.2009 0.3170; 0.2022 0.7961 0.3170; 0.7192 0.7178 0.2565; 0.2807 0.2792 0.2565", "Ge": "0.4999 0.4983 0.7301; 0.9999 0.9984 0.6914; 0.4998 0.4984 0.6292; 0.9998 0.9984 0.5812; 0.4999 0.4984 0.5250; 0.9999 0.9985 0.4750; 0.4999 0.4985 0.4188; 0.9999 0.9986 0.3708; 0.4999 0.4986 0.3086; 0.9999 0.9986 0.2699"}}, "run_times": ["a crystal's r²SCAN+rVV10 relaxation in VASP, with steps from PET-MAD (6 atoms): 347 s on 16 vCPUs (AMD EPYC).", "a search of the faces with the learned potential PET-MAD, 2 runs (30 atoms): 84 to 129 s each on 16 vCPUs (AMD EPYC).", "a film's r²SCAN+rVV10 relaxation in VASP, with steps from PET-MAD (30 atoms): 591 s on 16 vCPUs (AMD EPYC).", "a film's single points in VASP, in r²SCAN+rVV10, r²SCAN, PBEsol and the LDA, with Bader's charges by critic2 (30 atoms): 668 s on 16 vCPUs (Intel Xeon).", "a film's one-shot HSE06 single point in VASP, after one in r²SCAN+rVV10 (30 atoms): 687 s on 16 vCPUs (Intel Xeon).", "a crystal's single points in VASP, in r²SCAN+rVV10, r²SCAN, PBEsol and the LDA, with Bader's charges by critic2 (6 atoms): 159 s on 8 vCPUs (AMD EPYC).", "a crystal's one-shot HSE06 single point in VASP, after one in r²SCAN+rVV10 (6 atoms): 295 s on 8 vCPUs (AMD EPYC).", "a crystal's single points in VASP, in r²SCAN+rVV10, r²SCAN, PBEsol and the LDA, with Bader's charges by critic2 (6 atoms): 267 s on 16 vCPUs (AMD EPYC).", "a crystal's one-shot HSE06 single point in VASP, after one in r²SCAN+rVV10 (6 atoms): 287 s on 16 vCPUs (Intel Xeon)."]}